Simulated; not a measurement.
{"formula": "CaWO4", "space_group": "I4_1/a", "property": "the elastic constants, and the bulk, shear and Young's moduli, in a hybrid", "method": {"name": "small strains in a hybrid, starting from the crystal as relaxed in B3LYP", "program": "dft", "run_in": "B3LYP", "as_run": ["The DFT code strained the relaxed crystal in B3LYP. Its stresses are corrected for a coarse k-mesh by runs of r²SCAN."], "in_general": "The crystal is strained slightly along each independent direction, in the hybrid that relaxed it and its own magnetic order. Each cell's atoms are relaxed on a coarse k-mesh, and r²SCAN's change of stress on a fine one corrects for that, except in a magnetic or correlated insulator, or where a strain nearly closes r²SCAN's gap. The moduli are Hill's means at 0 K. The DFT code relaxes the crystal and each strained cell's atoms, and gives the stresses. Our own scripts combine them and fit the constants."}, "notes": ["The DFT code strained the relaxed crystal in B3LYP. Its stresses are corrected for a coarse k-mesh by runs of r²SCAN."], "structure": {"origin_choice": 2, "cell": {"a": 5.308, "c": 11.543}, "sites": [["Ca", "4a", 0, 0.25, 0.125], ["W", "4b", 0, 0.25, 0.625], ["O", "16f", 0.1478, 0.0087, 0.7095]], "relaxed_in": "B3LYP", "starting_structure": "a measured one from the Crystallography Open Database"}, "values": {"bulk_modulus_in_GPa": 75, "shear_modulus_in_GPa": 35, "Young's_modulus_in_GPa": 91}, "notes_on_the_results": {"notes": ["Elastic constants in GPa (atoms relaxed under strains of about 1%, x along a and y in the plane of a and b): C₁₁ = 136, C₁₂ = 51.2, C₁₃ = 46.1, C₃₃ = 118, C₄₄ = 30.3, C₆₆ = 37.5, C₁₆ = −10.3.", "A polycrystal, by Hill's mean: bulk modulus 74.9 GPa, shear modulus 35.2 GPa, Young's modulus 91.4 GPa, Poisson's ratio 0.30.", "Held at the hybrid's lattice and not its own, and with its atoms relaxed, r²SCAN gives a bulk modulus of 68.2 GPa and a shear modulus of 34.0 GPa."]}, "run_times": {"this_calculation": ["r²SCAN relaxation in a fixed cell for the elastic constants, 5 runs (12 atoms, 128 k-points): from 6 s (3 steps) to 28 s (6 steps) on 16 vCPUs (AMD EPYC), summing to 80 s.", "B3LYP relaxation in a fixed cell for the elastic constants, 4 runs (12 atoms, 16 k-points): from 39 s (3 steps) to 81 s (5 steps) on 16 vCPUs, summing to 4.0 min.", "r²SCAN single point for the elastic constants, 8 runs (12 atoms): from 3 s (16 k-points) to 10 s (128 k-points) on 4 vCPUs, summing to 46 s.", "Together these used 88 vCPU-minutes."]}}